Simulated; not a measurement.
{"formula": "ZnCrAs2O7", "space_group": "P2_1/c", "property": "electric field gradients and quadrupole couplings", "method": {"name": "r²SCAN+U (U = 1 eV on Cr)", "program": "dft", "known_error": "In our tests on 74 crystals, none a known magnet or with a U, 83 quadrupole couplings lay typically 10% from the measured ones, but small ones can be far off, and in four salts with nearly degenerate d orbitals Fe's Mössbauer splittings were mostly 1.6 to 3 times too large."}, "notes": ["The gradients are for atoms at rest. Vzz is the tensor's principal value of largest size. A coupling is the size of eQVzz/h, for the isotope's tabulated quadrupole moment Q (Stone, IAEA, INDC(NDS)-0833, 2021). A site's number counts its element's sites in the structure's order.", "The gradients are those of the magnetic state, whose order, uneven filling of the orbitals or slight distortion can give a site a gradient or an asymmetry that the structure's symmetry forbids. Where it makes a site's atoms differ, the largest is given. An NQR line leaves out the hyperfine field of that order, which would split it.", "The remaining notes are on the crystal's structure and ground state.", "In our tests on oxides, the gap in r²SCAN with a U missed measured ones by 0.5 eV on average, and was about as often too wide as too narrow.", "r²SCAN+U can choose the wrong magnetic order, or give one to a crystal that really has none."], "caution": "Some of these results are doubtful; see the notes after them.", "structure": {"cell": {"a": 7.229, "b": 8.554, "c": 9.603, "beta": 113.38}, "sites": [["Zn", "4e", 0.2326, 0.0648, 0.1108], ["Cr", "4e", 0.2884, 0.061, 0.6549], ["As", "4e", 0.0454, 0.7328, 0.7336], ["As", "4e", 0.463, 0.7313, 0.0321], ["O", "4e", 0.0118, 0.5897, 0.6064], ["O", "4e", 0.1463, 0.2442, 0.7085], ["O", "4e", 0.0995, 0.5964, 0.18], ["O", "4e", 0.239, 0.6593, 0.8953], ["O", "4e", 0.3714, 0.2431, 0.5511], ["O", "4e", 0.4336, 0.5982, 0.604], ["O", "4e", 0.4902, 0.0825, 0.3443]], "relaxed_in": "r²SCAN+U (U = 1 eV on Cr)", "starting_structure": "a calculated one from the Materials Project"}, "values": {"sites": {"Zn": {"Vzz_1e21_V_per_m2": 3.47, "asymmetry": 0.14, "isotope": "67Zn", "quadrupole_coupling_size_MHz": 10.2, "highest_NQR_line_MHz": 3.06}, "Cr": {"Vzz_1e21_V_per_m2": -3.22, "asymmetry": 0.81, "isotope": "53Cr", "quadrupole_coupling_size_MHz": 11.7, "highest_NQR_line_MHz": 6.45}, "As1": {"Vzz_1e21_V_per_m2": 12.2, "asymmetry": 0.27, "Vzz_axis": "towards a neighbouring O", "isotope": "75As", "quadrupole_coupling_size_MHz": 91.7, "highest_NQR_line_MHz": 46.4}, "As2": {"Vzz_1e21_V_per_m2": 12.3, "asymmetry": 0.12, "Vzz_axis": "towards a neighbouring O", "isotope": "75As", "quadrupole_coupling_size_MHz": 92.7, "highest_NQR_line_MHz": 46.4}, "O1": {"Vzz_1e21_V_per_m2": 13.5, "asymmetry": 0.61, "isotope": "17O", "quadrupole_coupling_size_MHz": 8.37, "highest_NQR_line_MHz": 2.36}, "O2": {"Vzz_1e21_V_per_m2": 13.0, "asymmetry": 0.44, "isotope": "17O", "quadrupole_coupling_size_MHz": 8.07, "highest_NQR_line_MHz": 2.34}, "O3": {"Vzz_1e21_V_per_m2": 14.5, "asymmetry": 0.23, "isotope": "17O", "quadrupole_coupling_size_MHz": 8.97, "highest_NQR_line_MHz": 2.66}, "O4": {"Vzz_1e21_V_per_m2": 14.9, "asymmetry": 0.55, "isotope": "17O", "quadrupole_coupling_size_MHz": 9.25, "highest_NQR_line_MHz": 2.64}, "O5": {"Vzz_1e21_V_per_m2": 13.4, "asymmetry": 0.38, "isotope": "17O", "quadrupole_coupling_size_MHz": 8.29, "highest_NQR_line_MHz": 2.42}, "O6": {"Vzz_1e21_V_per_m2": 14.5, "asymmetry": 0.38, "isotope": "17O", "quadrupole_coupling_size_MHz": 9.0, "highest_NQR_line_MHz": 2.63}, "O7": {"Vzz_1e21_V_per_m2": 13.5, "asymmetry": 0.42, "isotope": "17O", "quadrupole_coupling_size_MHz": 8.37, "highest_NQR_line_MHz": 2.43}}}, "ground_state": {"method": "r²SCAN+U", "program": "dft", "energy_above_hull_meV_per_atom": 123, "magnetic_order": "antiferromagnetic", "kind_of_order_is_decided_in_this_method": false}, "notes_on_the_results": {"notes": ["By Löwdin's projections, As1's p orbital along the axis of Vzz holds 0.66 electrons, and the two across it 0.66 each on average; As2's p orbital along the axis of Vzz holds 0.65 electrons, and the two across it 0.66 each on average. These counts move charge from anions to cations, so they compare only between sites with like neighbours, and to about 0.03 electron. In our tests an imbalance of under 0.2 electron followed the gradient poorly.", "Where the asymmetry is near 1, Vzz's sign and axis say little.", "The remaining notes are on the crystal's structure and ground state.", "The crystal's relaxation moved far from the starting structure.", "The magnetic order is undecided, since the lowest states are too close to rank with confidence.", "The gap depends on the order: in r²SCAN+U and on the same k-points, another state, with a net moment of 4.0 μB per formula unit, has a gap that is 0.06 eV narrower.", "The electrons with a U may settle in several states, and this is the lowest that a search found in this cell."]}, "run_times": {"this_property": ["r²SCAN+U single point with electric field gradients (44 atoms, 72 k-points, spin-polarised): 75 s on 16 vCPUs (AMD EPYC).", "r²SCAN+U single point (44 atoms, 72 k-points, spin-polarised): 98 s on 16 vCPUs (AMD EPYC).", "Together these used 46 vCPU-minutes."]}}